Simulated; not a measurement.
{"formula": "CsMgPO4·6H2O", "space_group": "P6_3mc", "property": "electric field gradients and quadrupole couplings", "method": {"name": "r²SCAN+rVV10", "program": "dft", "known_error": "In our tests on 74 crystals, 83 quadrupole couplings of various elements lay typically 10% from the measured ones, and within 25% four times in five, though small ones can be far off."}, "notes": ["The gradients are for atoms at rest. Vzz is the tensor's principal value of largest size. A coupling is the size of eQVzz/h, for the isotope's tabulated quadrupole moment Q (Stone, IAEA, INDC(NDS)-0833, 2021). A site's number counts its element's sites in the structure's order.", "Our tests had no ²H. Where water or a CH₃, NH₃ or NH₄ group turns, a measured coupling is an average, and can be far smaller.", "The remaining notes are on the crystal's structure and ground state.", "The gap in r²SCAN+rVV10 is typically 20 to 30% too narrow, by our tests."], "values": {"sites": {"Cs": {"Vzz_1e21_V_per_m2": 2.56, "asymmetry": 0.0, "isotope": "133Cs", "quadrupole_coupling_size_MHz": 0.212, "highest_NQR_line_MHz": 0.046}, "Mg": {"Vzz_1e21_V_per_m2": 0.139, "asymmetry": 0.0, "Vzz_axis": "along c", "isotope": "25Mg", "quadrupole_coupling_size_MHz": 0.67, "highest_NQR_line_MHz": 0.201}, "H1": {"Vzz_1e21_V_per_m2": 2.93, "asymmetry": 0.16, "isotope": "2H", "quadrupole_coupling_size_MHz": 0.202, "highest_NQR_line_MHz": 0.16}, "H2": {"Vzz_1e21_V_per_m2": 2.84, "asymmetry": 0.14, "isotope": "2H", "quadrupole_coupling_size_MHz": 0.196, "highest_NQR_line_MHz": 0.154}, "H3": {"Vzz_1e21_V_per_m2": 2.95, "asymmetry": 0.15, "isotope": "2H", "quadrupole_coupling_size_MHz": 0.204, "highest_NQR_line_MHz": 0.16}, "P": {"Vzz_1e21_V_per_m2": 0.36, "asymmetry": 0.0}, "O1": {"Vzz_1e21_V_per_m2": 8.5, "asymmetry": 0.0, "isotope": "17O", "quadrupole_coupling_size_MHz": 5.26, "highest_NQR_line_MHz": 1.58}, "O2": {"Vzz_1e21_V_per_m2": 8.04, "asymmetry": 0.05, "isotope": "17O", "quadrupole_coupling_size_MHz": 4.98, "highest_NQR_line_MHz": 1.49}, "O3": {"Vzz_1e21_V_per_m2": -12.4, "asymmetry": 0.76, "isotope": "17O", "quadrupole_coupling_size_MHz": 7.71, "highest_NQR_line_MHz": 2.12}, "O4": {"Vzz_1e21_V_per_m2": -12.4, "asymmetry": 0.75, "isotope": "17O", "quadrupole_coupling_size_MHz": 7.69, "highest_NQR_line_MHz": 2.12}}}, "structure": {"cell": {"a": 6.8, "c": 12.026}, "sites": [["Cs", "2b", "1/3", "2/3", -0.0049], ["Mg", "2b", "1/3", "2/3", 0.3807], ["H", "6c", 0.116, 0.884, 0.4264], ["H", "6c", 0.1626, 0.8374, 0.5516], ["H", "12d", 0.0195, 0.393, 0.7439], ["P", "2a", 0, 0, 0.2219], ["O", "2a", 0, 0, 0.3503], ["O", "6c", 0.124, 0.876, 0.6805], ["O", "6c", 0.186, 0.814, 0.4722], ["O", "6c", 0.4801, 0.5199, 0.2838]], "relaxed_in": "r²SCAN+rVV10", "starting_structure": "a measured one from the Crystallography Open Database"}, "ground_state": {"method": "r²SCAN+rVV10", "program": "dft", "energy_above_hull_meV_per_atom": 0, "magnetic_order": "none"}, "run_times": {"this_property": ["r²SCAN+rVV10 single point with electric field gradients (50 atoms, 108 k-points): 15 s on 16 vCPUs (AMD EPYC)."]}}